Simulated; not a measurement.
{"formula": "NaCuCoO4", "space_group": "P2/m", "property": "band gap", "method": {"name": "HSE06, without phonons or spin–orbit coupling", "program": "dft", "known_error": "In our tests on nine magnetic oxides of copper, HSE06's gap was always wider than the measured one, by 1.4 eV on average."}, "notes": ["The least direct gap is taken within one spin.", "If this gap lies between the filled and the empty d levels of Co, HSE06 may overstate it, since in pyrite it sets such levels over 1 eV farther apart than GW does (Zhang and Jiang, 2021, Front. Chem. 9, 747972).", "HSE06's band edges were sought on its k-mesh, at points where the ground state's bands lie at or near their edges, and where its own levels pointed to a narrower gap. So a place that symmetry doesn't fix is usually taken from those bands, and is only rough.", "Coordinates of k are in the reciprocal axes of the conventional cell.", "The remaining notes are on the crystal's structure and ground state.", "r²SCAN binds monovalent Cu in oxides too weakly against divalent Cu and the metal, by about 0.1 eV for each Cu atom in our test against measurement. So it makes Cu₂O unstable against CuO and Cu, though the real one is stable.", "r²SCAN+U can choose the wrong magnetic order, or give one to a crystal that really has none."], "caution": "The crystal's structure or ground state is in some doubt; see the notes after the results.", "structure": {"cell": {"a": 4.853, "b": 2.862, "c": 5.709, "beta": 108.15}, "sites": [["Na", "1a", 0, 0, 0], ["Cu", "1f", 0, 0.5, 0.5], ["Co", "1g", 0.5, 0, 0.5], ["O", "2m", 0.2349, 0, 0.6803], ["O", "2n", 0.2727, 0.5, 0.3159]], "relaxed_in": "r²SCAN+U (U = 2.3 eV on Co)", "starting_structure": "a calculated one, made by putting other elements into a structure from the Materials Project or the Crystallography Open Database and relaxing it with the learned potential PET-OMat"}, "values": {"band_gap_eV": 0.21, "gap_type": "indirect", "valence_top_at": "zone-boundary point k = (0.5, 0.5, −0.5)", "conduction_bottom_at": "near k = (0.01, 0.31, 0.49)", "least_direct_gap_eV": 0.63, "least_direct_gap_at": "near k = (0, 0.24, 0.5)", "sizes_of_the_largest_moments_within_atomic_spheres_μB": {"Cu": 0.66, "O": 0.21, "Co": 0.11}}, "ground_state": {"method": "r²SCAN+U", "program": "dft", "energy_above_hull_meV_per_atom": 70, "band_gap_eV": 0.0, "magnetic_order": "ferromagnetic"}, "notes_on_the_results": {"notes": ["Both edges belong to the majority spin.", "The remaining notes are on the crystal's structure and ground state.", "One compound that might be among its lowest competing phases, Cu₅Co₁₉O₃₂ (structure by analogy, space group R3m, with 56 atoms in its primitive cell), went uncalculated, so the energy above the hull may be too low.", "The crystal comes out as a metal with its U, which suits insulators: a U favours moments, and an order of charges or orbitals that would open a gap can be missed."]}, "run_times": {"this_property": ["HSE06 single point with band energies, 4 runs (7 atoms, 200 k-points, spin-polarised): from 33 s (bands at 2 k-points) to 54 s (bands at 10 k-points) on 16 vCPUs (Intel Xeon), summing to 2.9 min.", "PBEsol+U single point, 6 runs (7 atoms, 45 k-points, spin-polarised): 9 to 13 s each on 4 vCPUs (Intel Xeon), summing to 68 s.", "PBEsol+U search for the lowest filling of the orbitals (7 atoms, 45 k-points, spin-polarised, light settings): 84 s on 4 vCPUs (Intel Xeon).", "Together these used 57 vCPU-minutes."]}}